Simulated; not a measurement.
{"formula": "Cs3Mo2Br9", "space_group": "P6_3/mmc", "property": "magnetic ordering temperature, exchange couplings and magnons", "method": {"name": "r²SCAN+U+rVV10 (U = 2.7 eV on Mo) fit to collinear orders' energies, with a classical Monte Carlo", "program": "The DFT code and UppASD 6.0.2", "known_error": "On oxides and fluorides with a U it was mostly too low, and came within a quarter of the measured ordering temperature for 7 of 9 in our first test but only 1 of 11 in a second, where it gave 0.1 to 2 times the measured one, and it was far too high for a ferromagnetic iodide."}, "notes": ["These values belong to the calculated collinear order, which may well not be the real one, and another order would have others.", "The couplings are from the energies of collinear orders, with the relaxed crystal held. 7 runs were made, in cells of up to 56 atoms. The k-meshes have 6 to 18 points.", "The Curie–Weiss temperature is much rougher than an ordering temperature, and can have the wrong sign where couplings compete.", "A coupling's neighbours are the number of such pairs that an atom of its first site has, on average.", "With the same couplings, quantum spins S would have mean-field and Curie–Weiss temperatures (S + 1)/S times as large as these classical ones.", "With a U the couplings and magnons may still be too strong. Classical spins order too low, which can hide that in the temperature.", "The remaining notes are on the crystal's structure and ground state.", "r²SCAN+U+rVV10 can choose the wrong magnetic order, or give one to a crystal that really has none."], "caution": "Some of these results are doubtful; see the notes after them.", "values": {"neel_temperature_K": null, "mean_field_temperature_K": null, "curie_weiss_temperature_K": -201, "model_keeps_the_order": null, "magnon_bandwidth_meV": null, "mean_spins_with_what_they_induce_μB": {"Mo": 3.0}, "chief_couplings": [{"pair": "Mo–Mo", "distance_Å": 3.33, "neighbours": 1, "spins": "opposed", "J_meV": -50.1}, {"pair": "Mo–Mo", "distance_Å": 7.54, "neighbours": 3, "spins": "67% opposed", "J_meV": -0.7}]}, "structure": {"cell": {"a": 7.562, "c": 18.949}, "sites": [["Cs", "2b", 0, 0, 0.25], ["Cs", "4f", "1/3", "2/3", 0.0732], ["Mo", "4f", "1/3", "2/3", 0.6621], ["Br", "6h", 0.5046, 0.0092, 0.25], ["Br", "12k", 0.17, 0.34, 0.5878]], "relaxed_in": "r²SCAN+U+rVV10 (U = 2.7 eV on Mo)", "starting_structure": "a measured one from the Crystallography Open Database"}, "ground_state": {"method": "r²SCAN+U+rVV10", "program": "dft", "energy_above_hull_meV_per_atom": 0, "magnetic_order": "antiferromagnetic"}, "notes_on_the_results": {"notes": ["They are fitted to E = −Σ J e·e over pairs of unit vectors, so a positive J favours parallel spins. There are 2 couplings, out to 7.5 Å, which take in those of longer bonds. The fit misses the energies by 0.54 meV per spin, where those energies span 52 meV per spin. So large a misfit could hide weak couplings that matter, so the results are rough.", "All of one atom's couplings add up to: Mo +50.8 meV. In such a sum each counts as positive where it favours this order. In the model, parallel spins lie 51 meV per spin above this order, with the structure held.", "Cooled in UppASD, the model ends in another collinear order, 0.65 meV per spin below this order. That gain is 2.5% of the cooled state's energy. In that state the Mo–Mo pairs at 7.54 Å that are parallel in this order have a mean cosine of −1.00. The gain is under twice what the fit misses its own energies by, so it doesn't show which state is really lower.", "In a classical Monte Carlo (UppASD) the cooled state orders at 10 K, against 201 K in mean field. Since that state isn't the collinear order that was calculated, neither of its temperatures is given as a value. Many other orders have almost the same energy, and the order in which the simulated sample began may only be frozen in, so the Monte Carlo's figure is an upper bound.", "The remaining notes are on the crystal's structure and ground state.", "The gap in r²SCAN+U+rVV10 may be too narrow, but a U on Mo or W can also open a gap in a crystal that is really a metal.", "A U works against bonds between atoms of Mo or W, and favours moments in their place: in our tests with r²SCAN, it removed the pairs of MoO₂'s measured structure, and took the real La₂Mo₂O₇ from 9 to 67 meV per atom above the hull. Here such atoms have moments and lie near enough to bond, so those moments, the structure and any gap may be false, and the crystal may seem more stable than it is."]}, "run_times": {"this_property": ["r²SCAN+U+rVV10 single point, 7 runs (spin-polarised): from 14 s (28 atoms, 18 k-points) to 36 s (56 atoms, 6 k-points) on 16 vCPUs (AMD EPYC), summing to 2.8 min.", "UppASD, classical Heisenberg Monte Carlo temperature scan with the model's ground state (8 spins and 16 couplings per cell, supercells of some thousands of spins): 27 s on 16 vCPUs (AMD EPYC).", "Together these used 51 vCPU-minutes."]}}